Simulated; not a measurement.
{"formula": "GaAl3P4", "space_group": "P-43m", "property": "a dopant's or impurity's charge states, levels and formation energy", "of": {"defect": "interstitial Ar"}, "series": ["Guests between the atoms in GaAl3P4 (P-43m)", "Ar between the atoms in different crystals"], "results": {"r²SCAN": {"method": {"name": "r²SCAN supercell at one k-point, searched from several starting structures in PBEsol, corrected for its size, and set against HSE06's band edges, with the energies of the states that are stable or nearly so from a larger supercell of 96 atoms", "program": "VASP 6.6.1 for the supercells and the alignment of the band edges, and our DFT code for the host's permittivities, gap in HSE06 and competing phases, with our own scripts for the search, the relaxations and the size correction", "known_error": "As it's run here, against 10 measured levels of interstitials (all in Si or Ge), this method was 0.08 eV off on average, or 7% of the gap (18% at worst), where guessing mid-gap is 27% off. Any that it didn't find in the gap (2) count as at its edge. That passed our mark. The tests of the method as it's run here weren't blind: the calculation, and our rules for which values count, were refined after results on those cases had been seen, though nothing was fitted to them. Formation energies were checked only for 8 interstitial 3d metals in Si, and were 0.43 eV (16%) from measured ones on average, and mostly too low.", "formation_energies": "They are VASP's, all lowered by 0.02 eV, which is our DFT code's difference from it on single points at a charge of 0, each with its own elements. That is because VASP's PAW files here are lighter."}, "values": {"host_band_gap_in_HSE06_eV": 2.31, "stable_charges": [2, 0], "transition_levels": [{"charges": "+2/0", "above_valence_band_eV": 0.77, "below_conduction_band_eV": 1.54}], "formation_energy_with_fermi_level_at_valence_band_top_eV": {"+3": 4.89, "+2": 4.06, "+1": 5.04, "0": 5.59}, "formation_energy_with_fermi_level_in_mid_gap_eV": 5.59, "growth_for_these_energies": {"favours_the_defect": "most", "chemical_potentials_from_elements_at_0_K_eV": {"Ar": 0.0}, "in_equilibrium_with": ["elemental Ar"]}}, "bader_charges": {"method": "Bader's partition of r²SCAN's density in our DFT code, on VASP's structures and spins, in units of e. They are usually much smaller than formal charges.", "by_the_cell's_charge": {"+2": {"guest": -0.08, "nearest_neighbours": [{"element": "Ga", "count": 1, "mean_charge": 0.94, "in_the_perfect_crystal": 0.93}, {"element": "Al", "count": 2, "mean_charge": 2.19, "in_the_perfect_crystal": 2.21}, {"element": "P", "count": 2, "mean_charge": -1.55, "in_the_perfect_crystal": -1.89}]}, "0": {"guest": -0.24, "nearest_neighbours": [{"element": "Ga", "count": 1, "mean_charge": 0.91, "in_the_perfect_crystal": 0.93}, {"element": "Al", "count": 3, "mean_charge": 2.18, "in_the_perfect_crystal": 2.21}, {"element": "P", "count": 6, "mean_charge": -1.83, "in_the_perfect_crystal": -1.89}]}}}, "second_code": {"method": "Our DFT code repeated the stable states in r²SCAN as single points on VASP's structures and spins, with its own PAW files and its own energies of the elements. It then searched each for a lower electronic state, with the spin free and the atoms held. The structures, the band edges, any change in a larger supercell and any hydrogen-like estimate are taken from the first calculation, so those aren't checked.", "levels_above_valence_band": {"(+2/0)": {"VASP_eV": 0.77, "dft_eV": 0.77, "difference_as_percent_of_the_gap": 0.0}}, "formation_energy_from_the_elements_in_mid_gap": {"VASP_eV": 5.61, "dft_eV": 5.59, "difference_as_percent": -0.4}, "search_by_charge": {"+2": "It found no state more than 0.05 eV lower.", "0": "It found no state more than 0.05 eV lower."}}}, "HSE06": {"method": {"name": "HSE06 supercell at one k-point, with the atoms relaxed from where r²SCAN left them after a search in PBEsol, and corrected for its size, with r²SCAN's changes of energy in a larger supercell of 96 atoms", "program": "Our DFT code, after the semilocal runs in VASP 6.6.1, with our own scripts for the search, the relaxations and the size correction", "known_error": "As it's run here, against 9 measured levels of interstitials (all in Si or Ge), this method was 0.13 eV off on average, or 12% of the gap (28% at worst), where guessing mid-gap is 26% off. Any that it didn't find in the gap (2) count as at its edge. That missed our pass mark, since it lacked over a fifth of the levels. It gave no value for 1 more. The tests of the method as it's run here weren't blind: the calculation, and our rules for which values count, were refined after results on those cases had been seen, though nothing was fitted to them."}, "values": {"host_band_gap_eV": 2.31, "stable_charges": [2, 0], "transition_levels": [{"charges": "+2/0", "above_valence_band_eV": 0.75, "below_conduction_band_eV": 1.56}]}}, "DD-RSH-CAM": {"method": {"name": "DD-RSH-CAM supercell at one k-point, with the atoms relaxed from where r²SCAN left them after a search in PBEsol, and corrected for its size, with r²SCAN's changes of energy in a larger supercell of 96 atoms", "program": "Our DFT code, after the semilocal runs in VASP 6.6.1, with our own scripts for the search, the relaxations and the size correction", "known_error": "As it's run here, against 9 measured levels of interstitials (all in Si or Ge), this method was 0.23 eV off on average, or 20% of the gap (54% at worst), and mostly too high, where guessing mid-gap is 26% off. Any that it didn't find in the gap (2) count as at its edge. That missed our pass mark, since it lacked over a fifth of the levels. It gave no value for 1 more. The tests of the method as it's run here weren't blind: the calculation, and our rules for which values count, were refined after results on those cases had been seen, though nothing was fitted to them."}, "values": {"host_band_gap_eV": 2.46, "stable_charges": [2, 0], "transition_levels": [{"charges": "+2/0", "below_conduction_band_eV": 1.62}]}}}, "formation_energy_from_the_elements_in_mid_gap": {"about": "The guest comes from its element at 0 K, and any atom that it replaces returns to its own, so no compound limits their chemical potentials. The Fermi level is in the middle of HSE06's gap, and each method has its own lowest charge there. The elements have r²SCAN's structures and magnetic orders in each method, but for weak moments and moves worth under 0.05 eV, and any change that r²SCAN found in a larger supercell is added in each. Unless it's noted otherwise, the r²SCAN and rev-vdW-DF2 values are VASP's, shifted by our DFT code's difference from it on single points in r²SCAN. The HSE06 value comes from the same code and supercells as its levels, with no dispersion forces. The rev-vdW-DF2 value comes from single points in VASP on r²SCAN's structures and spins, at each charge within 0.5 eV of the lowest in r²SCAN. HSE06's and rev-vdW-DF2's formation energies haven't been checked against measurements.", "r²SCAN": {"program": "VASP, shifted towards our DFT code", "charge": 0, "energy_eV": 5.59}, "HSE06": {"program": "our DFT code", "charge": 0, "energy_eV": 5.58, "by_charge_with_fermi_level_at_valence_band_top_eV": {"+2": 4.08, "0": 5.58}}, "rev-vdW-DF2": {"program": "VASP, shifted towards our DFT code", "charge": 0, "energy_eV": 5.13}, "agreement": {"on_the_sign": "they agree", "spread_as_percent_of_the_mean_size": 8}}, "explaining_quantities": {"about": "These are for the first supercell, and the charges that came out stable, except those whose energy is only an estimate. Each functional relaxes from the last one's structure, and stops once it's predicted to gain under 8 meV more (16 in r²SCAN, after its first step), so distances may be a few hundredths of an Å off its own minimum, or still the last one's. One k-point can split bonds that should be equal, by as much as 6% for a soft centre in a narrow gap, and so a splitting of that size doesn't show a real distortion. A guest's move off its site may be false too. Orbitals are Kohn–Sham ones at the supercell's one k-point, which misses the band edges, and count from that functional's own valence-band top with no correction for the cell's charge, so they aren't transition levels. The nearest atoms needn't all be bonded.", "host_band_edges_on_r²SCAN's_structure_with_the_mean_potentials_aligned": {"r²SCAN": {"valence_band_top_eV": 0.0, "conduction_band_bottom_eV": 1.94}, "HSE06": {"valence_band_top_eV": -0.29, "conduction_band_bottom_eV": 2.02}}, "host_static_permittivity_in_r²SCAN_principal_values": [10.0, 10.0, 10.0], "r²SCAN": {"moments_and_shares": "within VASP's atomic spheres", "by_charge": {"+2": {"nearest_atoms_Å": {"Ga": [2.5], "P": [2.65, 2.93], "Al": [2.92, 2.94]}, "largest_move_of_a_host_atom_Å": 1.45, "the_cell's_moment_μB": 0, "highest_filled_orbital": {"eV": -0.49, "percent_on_the_guest": 1}, "lowest_empty_orbital": {"eV": 1.66, "percent_on_the_guest": 3}}, "0": {"nearest_atoms_Å": {"Al": [2.49, 2.5, 2.51], "Ga": [2.61], "P": [2.83, 2.83, 2.84, 2.87, 2.87, 2.88]}, "largest_move_of_a_host_atom_Å": 0.2, "the_cell's_moment_μB": 0, "highest_filled_orbital": {"eV": -0.49, "percent_on_the_guest": 6}, "lowest_empty_orbital": {"eV": 2.3, "percent_on_the_guest": 1}}}}, "HSE06": {"moments_and_shares": "Hirshfeld's and Voronoi's, in our DFT code", "by_charge": {"+2": {"nearest_atoms_Å": {"Ga": [2.5], "P": [2.64, 2.93], "Al": [2.92, 2.93]}, "largest_move_of_a_host_atom_Å": 1.46, "the_cell's_moment_μB": 0, "highest_filled_orbital": {"eV": -0.53, "percent_on_the_guest": 1}, "lowest_empty_orbital": {"eV": 2.17, "percent_on_the_guest": 3}}, "0": {"nearest_atoms_Å": {"Al": [2.5, 2.51, 2.52], "Ga": [2.63], "P": [2.81, 2.81, 2.82, 2.84, 2.85, 2.85]}, "largest_move_of_a_host_atom_Å": 0.22, "the_cell's_moment_μB": 0, "highest_filled_orbital": {"eV": -0.52, "percent_on_the_guest": 3}, "lowest_empty_orbital": {"eV": 2.69, "percent_on_the_guest": 1}}}}, "DD-RSH-CAM": {"moments_and_shares": "Hirshfeld's and Voronoi's, in our DFT code", "by_charge": {"+2": {"nearest_atoms_Å": {"Ga": [2.5], "P": [2.64, 2.93], "Al": [2.92, 2.93]}, "largest_move_of_a_host_atom_Å": 1.44, "the_cell's_moment_μB": 0, "highest_filled_orbital": {"eV": -0.52, "percent_on_the_guest": 1}, "lowest_empty_orbital": {"eV": 2.37, "percent_on_the_guest": 3}}, "0": {"nearest_atoms_Å": {"Al": [2.5, 2.51, 2.52], "Ga": [2.63], "P": [2.81, 2.82, 2.82, 2.84, 2.85, 2.84]}, "largest_move_of_a_host_atom_Å": 0.22, "the_cell's_moment_μB": 0, "highest_filled_orbital": {"eV": -0.52, "percent_on_the_guest": 3}, "lowest_empty_orbital": {"eV": 2.86, "percent_on_the_guest": 1}}}}}, "structure": {"host": {"relaxed_in": "r²SCAN", "relaxed_by": "our DFT code", "cell": {"a": 5.473}, "sites": [["Ga", "1a", 0, 0, 0], ["Al", "3c", 0, 0.5, 0.5], ["P", "4e", 0.2502, 0.2502, 0.2502]], "starting_structure": "an ordered model of a disordered alloy, made by putting other elements into a structure from the Materials Project or the Crystallography Open Database and relaxing it with the learned potential PET-OMat"}, "defect_in_r²SCAN": {"supercell_vectors_Å": [[-5.473, -5.473, 5.473], [-5.473, 5.473, 5.473], [-5.473, 0.0, -10.945]], "the_16_nearest_atoms_from_the_guest_by_charge_Å": {"+2": [["Ga", -1.13, -1.95, -1.08], ["P", 1.84, 0.4, 1.87], ["Al", 2.49, 1.48, -0.34], ["P", -2.08, -0.04, -2.07], ["Al", -0.36, 1.51, 2.51], ["P", 0.92, 2.64, -1.78], ["P", -1.8, 2.67, 0.92], ["Al", -0.49, 1.33, -3.22], ["Al", -3.24, 1.33, -0.47], ["P", 0.83, -2.84, -1.95], ["P", -1.98, -2.86, 0.87], ["Al", 2.26, -1.77, 2.29], ["P", 3.52, -0.02, -1.84], ["P", -1.86, 0.01, 3.52], ["Ga", -0.49, 4.05, -0.5], ["Al", 2.2, -1.41, -3.27]], "0": [["Al", 1.47, 1.42, 1.43], ["Al", -1.43, 1.42, -1.47], ["Al", -1.43, -1.49, 1.42], ["Ga", 1.5, -1.52, -1.5], ["P", 0.03, 2.83, -0.03], ["P", 0.04, -0.05, 2.83], ["P", -2.84, -0.05, -0.05], ["P", 0.01, -0.04, -2.87], ["P", 2.87, -0.04, -0.01], ["P", 0.02, -2.88, -0.02], ["Al", -1.32, 1.33, 4.12], ["Al", -4.13, 1.33, 1.31], ["Al", -1.34, 4.12, 1.34], ["P", -2.64, 2.62, 2.63], ["Ga", 1.39, 4.13, -1.4], ["Al", 1.37, 1.34, -4.16]]}}}, "notes": {"on all the methods": ["Where this defect is positive, the Ar atom itself probably stays neutral, and the carriers lie mostly on the host's atoms, so those levels aren't Ar's own. It wasn't tested whether the same distortion would hold them without the Ar, and no barrier to it was calculated.", "Charges from +4 to −2 were calculated, in a supercell of 48 atoms whose images lie 9.5 Å apart. There, at one mean-value k-point, away from Γ, VASP relaxed 119 defect structures with PBEsol, and then, with r²SCAN, the best at each charge that the defect held. A relaxation stops, often at its first step in the second functional, once it is predicted to gain under 4 meV more in the first or 8 meV in the second (16 after its first step), and that gain is counted. One that runs out of steps may have up to 50 meV left. The size correction (after Kumagai and Oba) uses a static permittivity of 10.0. Of the structures in PBEsol, 72 began from random places, at charges of +2, +1 and 0. An earlier best structure at each such charge was also relaxed further in PBEsol, towards a tolerance of 0.2 meV. Where PBEsol left other forms near the best there, the lowest few were relaxed in r²SCAN too. Last, six in PBEsol began from the best structure of a nearby charge. That stage, with its finds carried to nearby charges, lowered the first supercell's own state by 0.09 eV at +2 and 0.20 eV at +1.", "Only its likeliest places and some random ones were calculated, so a lower one may have been missed.", "A guest that takes a host atom's site, and leaves that atom between the others, can count as this defect too, but the search often misses such forms. The values aren't compared with those of the two as separate defects, which may cost less.", "Only the nearest neighbours are listed, so longer bonds may be left out.", "Every value leaves out spin–orbit coupling, which in r²SCAN narrows the host's gap by 0.02 eV (1%).", "The host was relaxed with its symmetry kept. On a coarser k-mesh that both codes took, VASP's gap with the supercell's PAW files differs from our DFT code's in HSE06 by +0.003 eV (+0.1%), and in DD-RSH-CAM by +0.009 eV (+0.4%).", "DD-RSH-CAM's share of exact exchange comes from the electronic permittivity in r²SCAN, and wasn't made self-consistent. Fitted to the screening in the random-phase approximation on r²SCAN's bands, its inverse range is 1.24 Å⁻¹.", "The search can still miss a lower structure. In 91 settled defects of a random sample, twelve further random starting structures at each charge that they held lowered the least energy at some Fermi level by over 0.1 eV in 11, in r²SCAN's first supercell. The median of those falls was 0.4 eV (17% of the gap), and the largest 1.9 eV. Counting unstable charges too, 27 of 424 states fell by over 0.1 eV. This record's search had one more round than was tested there, and how often that still misses a structure wasn't measured.", "At a charge of +2 and +1, the search's last stage replaced its earlier state, for a gain of under 0.5 eV. That earlier state could still be the lower in a larger supercell or a hybrid.", "To scale any error here, 0.1 eV is 4.3% of this crystal's gap in HSE06. The tests and other runs of ours that the methods' notes cite mostly used earlier builds of the programs."], "on r²SCAN": ["Aligned by the mean electrostatic potential, HSE06's valence-band top lies 0.29 eV below r²SCAN's, and its conduction-band bottom 0.08 eV above r²SCAN's, whose gap is 1.94 eV with the supercell's settings. Unless it is said below, a deep level stays put while those edges move, so its depth changes by that edge's shift.", "With r²SCAN, VASP also relaxed the states that are stable or nearly so in a larger supercell, of 96 atoms whose images lie 13.4 Å apart, and corrected them likewise. That changed their energies by −0.20 eV at +2, +0.04 eV at +1 and +0.03 eV at 0. The results include those changes, while the structures and the relaxation that follows a capture are the first cell's. Any other charge takes the change of the nearest one that was repeated. Counting from the valence-band top, the first cell alone gave (+2/0) at 0.65 eV. A still larger cell might move (+2/0) by up to as much again, either way.", "The level (+2/0) takes more than one electron at once (negative U), and there the charge +1 lies 0.22 eV higher.", "At a charge of 0, it has 3 Al at 2.50 Å, 1 Ga at 2.61 Å and 6 P at 2.83 to 2.88 Å. At a charge of +2, it has 1 Ga at 2.50 Å, 2 P at 2.65 to 2.93 Å and 2 Al at 2.93 Å, and one P atom has moved 1.5 Å away from it, and two P have formed a bond of 2.28 Å.", "At a charge of +2 the defect can capture an electron from the conduction-band bottom, which frees 1.32 eV. Its luminescence isn't settled, since the larger supercell changed its two charges' energies unequally, and gave no relaxation energy that applies to it. The atoms then move, by 7.4 amu^½ Å in mass-weighted distance. Any error in HSE06's gap passes into these energies. This capture is at the level (+2/+1), 0.98 eV above the valence-band top and 1.32 eV below the conduction-band bottom. That isn't among the levels above, since the state at a charge of +1 misses being stable by 0.22 eV where it comes nearest. In that state, with one unpaired electron and 62% of the atoms' spin on one P, it has 1 Ga at 2.45 Å, 2 P at 2.61 to 2.97 Å and 1 Al at 2.72 Å, and one P atom has moved 1.2 Å away from it.", "With the Fermi level at the valence-band top, the formation energy is 5.11 eV at a charge of +4. By these runs that charge is never stable, and in a larger cell the defect may not keep it.", "The size correction reaches 1.7 eV in the first supercell, so the energy at a charge of +3 is less sure.", "The chemical potentials rest on energies at 0 K in r²SCAN, by our DFT code, of the elements, the host and any competing phases, each relaxed within its symmetry and searched for lower magnetic states in small cells. Those phases were picked from lists of known and predicted crystals by earlier calculations and learned potentials' estimates, so one may have been missed. Unmeasured cells that seem to be only the host with a little of the guest weren't counted."], "on HSE06": ["Our DFT code then relaxed the perfect cell and five of the defect's structures in HSE06, on the same lattice. The perfect cell's atoms hardly moved. The valence-band top and the gap of 2.31 eV are HSE06's by our DFT code for the crystal's own cell, whose atoms were relaxed likewise, but on a k-mesh and with its symmetry kept. That hardly changed the gap.", "At each structure's end our DFT code searched for a lower electronic state, with the net spin free. The atoms were held in that search, so it can miss a state that is lower only once they have moved. For the states that count it found none more than 0.03 eV lower.", "With r²SCAN, VASP also relaxed the states that are stable or nearly so in a larger supercell, of 96 atoms whose images lie 13.4 Å apart, and corrected them likewise. That changed their energies by −0.20 eV at +2, +0.04 eV at +1 and +0.03 eV at 0. HSE06 wasn't run in that cell, and its energies at those charges are given the same changes. A still larger cell might move a level by up to as much again, either way. Any other charge takes the change of the nearest one that was repeated.", "As the Fermi level rises through the gap, the defect's charge goes from +2 to 0. (+2/0) lies 0.75 eV above the valence-band top and 1.56 eV below the conduction-band bottom. It takes more than one electron at once (negative U), and there the charge +1 lies 0.31 eV higher. No negative state was found to be stable in the gap.", "Counting from the valence-band top, the study from r²SCAN's energies, in the same gap, has (+2/0) at 0.76 eV.", "At a charge of 0, it has 3 Al at 2.51 Å, 1 Ga at 2.63 Å and 6 P at 2.81 to 2.85 Å. At a charge of +2, it has 1 Ga at 2.50 Å, 2 P at 2.64 to 2.93 Å and 2 Al at 2.93 Å, and one P atom has moved 1.5 Å away from it, and two P have formed a bond of 2.27 Å.", "The defect's own relaxation in HSE06 gained 0.01 eV at +4, 0.01 eV at +3, 0.01 eV at +2, 0.01 eV at +1 and 0.01 eV at 0.", "The following capture's numbers are only for information, and aren't settled, since one of its two states isn't counted as stable. At a charge of +2 the defect can capture an electron from the conduction-band bottom, which frees 1.25 eV. Its luminescence isn't settled, since the larger supercell changed its two charges' energies unequally, and gave no relaxation energy that applies to it, so these numbers are only for information. The atoms then move, by 7.3 amu^½ Å in mass-weighted distance, and give 0.84 eV to phonons, so the emission peaks at 0.41 eV. Of that relaxation, 0.04 eV is the correction for the cell's size, mostly for the ions' polarisation beyond it. The motion and its forces are only those within the cell. By the forces that set off that motion, the phonons' mean energy is 21 meV, and so the Huang–Rhys factor is 40. That makes the band 0.31 eV wide at half its height in the cold, and 0.50 eV at 300 K. The two states' parabolas cross 0.05 eV up, which is the classical barrier to capture without light. Any error in HSE06's gap passes into these energies. This capture is at the level (+2/+1), 1.05 eV above the valence-band top and 1.25 eV below the conduction-band bottom. That isn't among the levels above, since the state at a charge of +1 misses being stable by 0.31 eV where it comes nearest. In that state, with one unpaired electron and 54% of the atoms' spin on one P, it has 1 Ga at 2.44 Å, 2 P at 2.61 to 2.97 Å and 1 Al at 2.73 Å, and one P atom has moved 1.2 Å away from it."], "on DD-RSH-CAM": ["Our DFT code then relaxed the perfect cell and five of the defect's structures in DD-RSH-CAM, on the same lattice. The perfect cell's atoms moved by up to 0.01 Å, which gained 0.01 eV, and the defect's structures were given the same moves beforehand. The valence-band top and the gap of 2.46 eV are DD-RSH-CAM's by our DFT code for the crystal's own cell, whose atoms were relaxed likewise, but on a k-mesh and with its symmetry kept. That widened the gap by 0.01 eV. DD-RSH-CAM's share of exact exchange falls from 100% at short range to 13% at long range, which is the inverse of the crystal's electronic permittivity, and is half way between at 0.4 Å.", "At each structure's end our DFT code searched for a lower electronic state, with the net spin free. The atoms were held in that search, so it can miss a state that is lower only once they have moved. For the states that count it found none more than 0.03 eV lower.", "With r²SCAN, VASP also relaxed the states that are stable or nearly so in a larger supercell, of 96 atoms whose images lie 13.4 Å apart, and corrected them likewise. That changed their energies by −0.20 eV at +2, +0.04 eV at +1 and +0.03 eV at 0. DD-RSH-CAM wasn't run in that cell, and its energies at those charges are given the same changes. A still larger cell might move a level by up to as much again, either way. Any other charge takes the change of the nearest one that was repeated.", "As the Fermi level rises through the gap, the defect's charge goes from +2 to 0. (+2/0) lies 0.84 eV above the valence-band top and 1.62 eV below the conduction-band bottom. It takes more than one electron at once (negative U), and there the charge +1 lies 0.33 eV higher. No negative state was found to be stable in the gap.", "Counting from the valence-band top, the study from r²SCAN's energies, in HSE06's gap of 2.3 eV, has (+2/0) at 0.76 eV. That puts (+2/0) 1.54 eV below HSE06's conduction-band bottom.", "At a charge of 0, it has 3 Al at 2.51 Å, 1 Ga at 2.63 Å and 6 P at 2.81 to 2.85 Å. At a charge of +2, it has 1 Ga at 2.50 Å, 2 P at 2.64 to 2.93 Å and 2 Al at 2.93 Å, and one P atom has moved 1.4 Å away from it, and two P have formed a bond of 2.26 Å.", "The defect's own relaxation in DD-RSH-CAM gained 0.02 eV at +4, 0.02 eV at +3, 0.01 eV at +2, 0.01 eV at +1 and 0.01 eV at 0.", "The following capture's numbers are only for information, and aren't settled, since one of its two states isn't counted as stable. At a charge of +2 the defect can capture an electron from the conduction-band bottom, which frees 1.29 eV. Its luminescence isn't settled, since a carrier has a wide orbital, which in so small a cell gains too much by exchange with itself, so these numbers are only for information. The atoms then move, by 7.4 amu^½ Å in mass-weighted distance, and give 0.83 eV to phonons, so the emission peaks at 0.46 eV. Of that relaxation, 0.04 eV is the correction for the cell's size, mostly for the ions' polarisation beyond it. The motion and its forces are only those within the cell. By the forces that set off that motion, the phonons' mean energy is 20 meV, and so the Huang–Rhys factor is 41. That makes the band 0.31 eV wide at half its height in the cold, and 0.50 eV at 300 K. The two states' parabolas cross 0.06 eV up, which is the classical barrier to capture without light. Any error in DD-RSH-CAM's gap passes into these energies. This capture is at the level (+2/+1), 1.17 eV above the valence-band top and 1.29 eV below the conduction-band bottom. That isn't among the levels above, since the state at a charge of +1 misses being stable by 0.33 eV where it comes nearest. In that state, with one unpaired electron and 54% of the atoms' spin on one P, it has 1 Ga at 2.44 Å, 2 P at 2.61 to 2.97 Å and 1 Al at 2.72 Å, and one P atom has moved 1.2 Å away from it."]}, "run_times": ["HSE06 single point, with a search for lower states, in our DFT code, 2 runs (48 to 49 atoms): 101 to 214 s each on 8 vCPUs (AMD EPYC, Intel Xeon).", "HSE06 relaxation, with a search for lower states, in our DFT code, 7 runs (48 to 49 atoms): 49 to 346 s each on 8 vCPUs (AMD EPYC, Intel Xeon).", "HSE06 band edges of the host in our DFT code, 2 runs (8 atoms): 7 to 10 s each on 16 vCPUs (AMD EPYC, Intel Xeon).", "HSE06 relaxation of the host's own cell in our DFT code (8 atoms): 13 s on 8 vCPUs (AMD EPYC).", "DD-RSH-CAM single point, with a search for lower states, in our DFT code, 2 runs (48 to 49 atoms): 113 to 386 s each on 8 vCPUs (AMD EPYC, Intel Xeon).", "DD-RSH-CAM relaxation, with a search for lower states, in our DFT code, 7 runs (48 to 49 atoms): 48 to 293 s each on 8 vCPUs (AMD EPYC, Intel Xeon).", "DD-RSH-CAM band edges of the host in our DFT code, 2 runs (8 atoms): 14 to 15 s each on 16 vCPUs (Intel Xeon).", "DD-RSH-CAM relaxation of the host's own cell in our DFT code (8 atoms): 17 s on 8 vCPUs (AMD EPYC).", "HSE06 single point of a reference in our DFT code (1 atoms): 5 s on 8 vCPUs (AMD EPYC).", "r²SCAN single point, with a search for lower states, in our DFT code, 3 runs (48 to 49 atoms): 23 to 49 s each on 8 vCPUs (AMD EPYC, Intel Xeon).", "r²SCAN single point of a reference in our DFT code (1 atoms): 5 s on 8 vCPUs (AMD EPYC)."]}